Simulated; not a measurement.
{"reaction": "[Co(H₂O)₆]²⁺ + C₃H₃NS ⇌ [Co(C₃H₃NS)(H₂O)₅]²⁺ + H₂O", "what": "Binding of C₃H₃NS, to give Co(II) with 1 × thiazole, at a net charge of +2", "ligand": {"name": "thiazole", "as_a_neutral_molecule": "C₃H₃NS", "SMILES_without_its_movable_protons,_and_with_its_donors_numbered": "c1c[n:1]cs1"}, "about": "An equilibrium in water at 25 °C and infinite dilution, of the sort that decides what wet etches, cleans and polishes dissolve and keep in solution. A complex here has one central atom, and is given in its lowest form found, with whatever number of bound waters that has. Ions and ligands are crossed to fill series, so many of these species would really precipitate, polymerise or react further, or form too slowly to be seen, and none of that is considered.", "series": ["Binding of C₃H₃NS, to give M(II) with 1 × thiazole, at a net charge of +2", "Binding of L, with a charge of 0, to give Co(II) with 1 × L, at a net charge of +2", "Binding of C₃H₃NS, to give Co(II) with n × thiazole, at a net charge of +2"], "method": {"solvent": "There are two models of the water, both inside a continuum. The fuller one gives each solute 12 explicit outer waters, beyond any that are bound to its centre. The other has no outer waters. The continuum has no hydrogen bonds, and hydrates small or highly charged ions too weakly, so without outer waters a reaction that neutralises charge is often too favourable by many powers of ten.", "structures": "The learned potential OrbMol-v2, with a cheap continuum and corrections from DFT, searched the number of bound waters, the donors, the protons' places, the shape and the conformation. The lowest forms were then relaxed in B3LYP-D4 by PySCF, in C-PCM water with SMD's radii, with def2-SVP on H to F, def2-TZVP on heavier atoms (less the main groups' f functions), and diffuse functions on N, chalcogens and halogens. They were ranked by their free energy in ωB97M-V, the main method, less 8 kJ/mol for each bound water, which is our estimate of its gain from outer waters. The lowest was given outer waters, as were any close second and any likely form with one or two more bound waters, which may last only among outer ones. The lowest of those was then taken, by that method and the potential's vibrations, or by DFT's own where those were in doubt. It's used in every method. The model with no outer waters uses the form from which that cluster was begun, which needn't be its own lowest. Except under its clusters, a species is described below as it is with no outer waters.", "outer_waters": "The learned potential searched about 250 arrangements of the outer waters on that form, and B3LYP-D4 relaxed the whole of the likeliest cluster in which the solute keeps its protons and ligands. Its vibrations are from one-sided differences of DFT's forces, less the potential's estimate of their anharmonic error. A solute X has the chemical potential of X(H₂O)₁₂, less that of (H₂O)₁₂ at a twelfth of the liquid's concentration. One minimum so stands for the liquid's many arrangements. Bound waters may come off as it relaxes, which leaves more than 12 outer ones, and those further ones are subtracted at water's own chemical potential. The solute's conformation isn't searched again among the waters, so it may keep an inner hydrogen bond that they would really open. A free ligand, or an ion with only water's ligands, usually has the mean of two or three independent searches. Any CCSD(T) value with outer waters is ωB97M-V's, plus what CCSD(T) changes in the reaction without them, in which each proton is for this counted as H₃O⁺ less H₂O. There is none if a species has another form among the waters.", "free_energies": "All methods share the terms for nuclear motion: a rigid rotor with B3LYP-D4's unscaled harmonic vibrations, from differences of its forces, with Grimme's free-rotor entropy for modes under about 100 cm⁻¹. Small imaginary wavenumbers, which waters' nearly free turns often give, count as real. The terms include the spin's multiplicity and the symmetry number, which for a complex and its clusters is that of its donors on the nearest ideal polyhedron, halved if it's chiral and its ligand isn't. A linear complex has the whole molecule's, if that is larger. Other forms, conformers and orbital degeneracy aren't counted. Solutes are at 1 mol/L, and water is the pure liquid.", "energies": "Final energies are single points by PySCF, in the def2-TZVPD basis with density fitting, in SMD's continuum of water at 25 °C, with SMD18's radii for Br and I and at least 2 Å for each metal. Elements past Kr have def2's scalar-relativistic core potentials, and there is no other relativity, no spin–orbit coupling and no counterpoise correction. The second continuum is C-PCM, with 1.2 times the van der Waals radii (1.32 Å for H, and at least 2.4 Å for metals) and no surface tensions. The values in a vacuum are on the same structures. There most ions with two or more negative charges don't bind their last electrons, which only the basis holds in. Open shells are unrestricted. Several fillings of the centre's open shell were tried where its levels lie close.", "water": "With outer waters, a water molecule's chemical potential is the step from (H₂O)₁₂ to (H₂O)₁₃, by the means of about 16 searches of each. Without them, it's that of one molecule in the continuum, at 55.34 mol/L.", "properties": "Charges, spins and Wiberg's bond orders are of ωB97M-V's orbitals in SMD, in intrinsic atomic orbitals that are built on the free atoms' Hartree–Fock orbitals. The frontier levels are that calculation's too, where the lowest empty one is often a diffuse state, and the dipole is about the centre of mass.", "tests": "Of 464 species that were searched again with twice the starts, 13 came out over 14 kJ/mol lower with outer waters, which is 2.5 powers of ten in a constant, and 13 as much higher. The largest fall was 25 kJ/mol. Of 925 searches of outer waters on ions that had several, 1 ended over 25 kJ/mol above their middle one, or the lower of two. Such a stray is left out, but wouldn't be noticed in a complex with a ligand, which nearly always has only one. In 189 reactions with no outer waters, ωB97M-V/def2-QZVPPD was 2.9 kJ/mol from the main method on average (4.2% of their free energies' mean size). In 189 reactions with no outer waters, ωB97M-V by Psi4 was 0.9 kJ/mol from the main method on average (1.3% of their free energies' mean size).", "runs": "The runs below include those on rival forms, whose warnings needn't apply to the forms that are used."}, "results": [{"model": "with 12 outer waters", "equation": "[Co(H₂O)₆]²⁺ + C₃H₃NS ⇌ [Co(C₃H₃NS)(H₂O)₅]²⁺ + H₂O", "known_error": "Against 553 binding constants that were measured, or follow from measured constants, ωB97M-V's values with 12 outer waters were 2.5 powers of ten off on average (50% of their mean size), with a mean error of +1.8. The other methods' average misses were: PBE0-D3(BJ) 3.3, r²SCAN-D4 2.9, CCSD(T) 2.5 (on 131). Between like-charged cases that differ only in the ion or the ligand, the 2741 changes were off by 67% of their measured mean size, and 92% of the 1754 of a power of ten or more had the right sign. Within one oxidation state, the 2708 changes were off by 67% of their measured mean size, and 92% of the 1736 of a power of ten or more had the right sign. The check of ωB97M-V, whose marks were 2 powers of ten, 50% and 85%, was missed. For the 270 with a ligand that we class, like this one, as binding by one donor, the mean error was +0.3, with a standard deviation of 1.9. For the 78 with this case's charges, the mean error was +2.4, with a standard deviation of 1.8. For the 52 with this ion, the mean error was +2.8, with a standard deviation of 2.4. Too few have this ligand to give an error for those.", "scatter": "Independent searches of one solute's outer waters scatter by about 6 kJ/mol, which here is a standard deviation of about 1.3 in the value.", "log₁₀ K of binding": {"ωB97M-V": 5.0, "PBE0-D3(BJ)": 5.0, "r²SCAN-D4": 4.6}, "agreement": "The 3 methods agree in sign, and span 0.4, or 8% of ωB97M-V's value. They share the structures and the model of the water, whose errors aren't in that spread."}, {"model": "with no outer waters", "equation": "[Co(H₂O)₆]²⁺ + C₃H₃NS ⇌ [Co(C₃H₃NS)(H₂O)₅]²⁺ + H₂O", "known_error": "Against 553 binding constants that were measured, or follow from measured constants, ωB97M-V's values with no outer waters were 9.3 powers of ten off on average (185% of their mean size), with a mean error of +9.3. The other methods' average misses were: PBE0-D3(BJ) 10.0, r²SCAN-D4 10.1, LC-ωPBE-D3(BJ) 10.4, CCSD(T) 9.1 (on 188). Between like-charged cases that differ only in the ion or the ligand, the 2741 changes were off by 121% of their measured mean size, and 93% of the 1754 of a power of ten or more had the right sign. Within one oxidation state, the 2708 changes were off by 120% of their measured mean size, and 93% of the 1736 of a power of ten or more had the right sign. The check of ωB97M-V, whose marks were 2 powers of ten, 50% and 85%, was missed. For the 270 with a ligand that we class, like this one, as binding by one donor, the mean error was +6.9, with a standard deviation of 5.1. For the 78 with this case's charges, the mean error was +4.3, with a standard deviation of 3.5. For the 52 with this ion, the mean error was +7.8, with a standard deviation of 5.1. Too few have this ligand to give an error for those.", "log₁₀ K of binding": {"ωB97M-V": 1.2, "PBE0-D3(BJ)": 1.6, "r²SCAN-D4": 1.1, "LC-ωPBE-D3(BJ)": 2.5}, "agreement": "The 4 methods agree in sign, and span 1.4, or 117% of ωB97M-V's value. They share the structures and the model of the water, whose errors aren't in that spread.", "in_another_continuum": {"ωB97M-V in C-PCM": 1.8}}], "free_energy's_parts_kJ_per_mol": {"ωB97M-V energy in a vacuum": -94.0, "ωB97M-V SMD solvation": 68.7, "B3LYP-D4 nuclear motion, with spin and symmetry": 18.4, "total with no outer waters": -6.9, "ωB97M-V change to the model with outer waters": -21.4, "total with 12 outer waters": -28.3}, "species": [{"species": "[Co(H₂O)₆]²⁺", "spin": "quartet", "spins_tried": ["quartet"], "ωB97M-V_⟨S²⟩": 3.754, "coordination_number": 6, "shape": "octahedral", "bonds_to_the_centre": [{"donor": "H₂O", "B3LYP-D4_lengths_Å": [2.112, 2.113, 2.113, 2.126, 2.126, 2.126], "ωB97M-V_bond_orders": [0.16, 0.16, 0.16, 0.16, 0.16, 0.16]}], "ωB97M-V_charges_e": {"Co": 1.44, "H₂O, on average": 0.09}, "ωB97M-V_spin_on_the_centre": 2.8, "most_positive_proton": {"on": "O", "ωB97M-V_charge_e": 0.436, "B3LYP-D4_bond_length_Å": 0.971}, "ωB97M-V_levels_eV": {"highest filled": -10.672, "lowest empty": 0.311}, "ωB97M-V_dipole_D": 8.37, "ωB97M-V_SMD_solvation_energy_kJ_per_mol": -928.8, "B3LYP-D4_zero_point_energy_kJ_per_mol": 384.8, "B3LYP-D4_symmetric_stretch_of_the_bonds_to_the_centre_cm⁻¹": 346, "symmetry_number": 24, "searched": {"relaxations by the learned potential": 396, "constitutions ranked by DFT": 13, "forms that DFT began to relax": 12}, "other_forms": [{"form": "[Co(H₂O)₅]²⁺", "spin": "quartet", "shape": "trigonal bipyramidal", "donors": {"H₂O": 5}, "free_energy_above_it_with_no_outer_waters_kJ_per_mol": {"ωB97M-V": 27.5, "PBE0-D3(BJ)": 23.6, "r²SCAN-D4": 29.8, "LC-ωPBE-D3(BJ)": 21.7}}], "its_clusters_with_outer_waters": [{"hydrogen_bonds_given_to_the_outer_waters": 12, "hydrogen_bonds_taken_from_them": 6, "ωB97M-V_charge_on_them_e": 0.52, "B3LYP-D4_bonds_to_the_centre_Å": {"H₂O": [2.138, 2.142, 2.143, 2.153, 2.156, 2.156]}, "ωB97M-V_chemical_potential_less_that_with_no_outer_waters_kJ_per_mol": -12.3}, {"hydrogen_bonds_given_to_the_outer_waters": 12, "hydrogen_bonds_taken_from_them": 3, "ωB97M-V_charge_on_them_e": 0.63, "B3LYP-D4_bonds_to_the_centre_Å": {"H₂O": [2.072, 2.134, 2.137, 2.148, 2.15, 2.172]}, "ωB97M-V_chemical_potential_less_that_with_no_outer_waters_kJ_per_mol": -23.4}, {"hydrogen_bonds_given_to_the_outer_waters": 12, "hydrogen_bonds_taken_from_them": 4, "ωB97M-V_charge_on_them_e": 0.59, "B3LYP-D4_bonds_to_the_centre_Å": {"H₂O": [2.073, 2.13, 2.151, 2.156, 2.162, 2.167]}, "ωB97M-V_chemical_potential_less_that_with_no_outer_waters_kJ_per_mol": -14.9}]}, {"species": "C₃H₃NS", "spin": "singlet", "ωB97M-V_most_negative_donor's_charge_e": -0.42, "ωB97M-V_levels_eV": {"highest filled": -9.382, "lowest empty": 1.013}, "ωB97M-V_dipole_D": 2.37, "ωB97M-V_SMD_solvation_energy_kJ_per_mol": -18.1, "B3LYP-D4_zero_point_energy_kJ_per_mol": 144.3, "symmetry_number": 1, "searched": {"relaxations by the learned potential": 88, "constitutions ranked by DFT": 1, "forms that DFT began to relax": 1}, "its_clusters_with_outer_waters": [{"hydrogen_bonds_given_to_the_outer_waters": 0, "hydrogen_bonds_taken_from_them": 2, "ωB97M-V_charge_on_them_e": -0.11, "ωB97M-V_chemical_potential_less_that_with_no_outer_waters_kJ_per_mol": 28.2}, {"hydrogen_bonds_given_to_the_outer_waters": 0, "hydrogen_bonds_taken_from_them": 1, "ωB97M-V_charge_on_them_e": -0.1, "ωB97M-V_chemical_potential_less_that_with_no_outer_waters_kJ_per_mol": 24.1}, {"hydrogen_bonds_given_to_the_outer_waters": 0, "hydrogen_bonds_taken_from_them": 1, "ωB97M-V_charge_on_them_e": -0.09, "ωB97M-V_chemical_potential_less_that_with_no_outer_waters_kJ_per_mol": 25.8}]}, {"species": "[Co(C₃H₃NS)(H₂O)₅]²⁺", "spin": "quartet", "spins_tried": ["quartet"], "ωB97M-V_⟨S²⟩": 3.755, "coordination_number": 6, "shape": "octahedral", "opposite_each_other": ["H₂O and H₂O", "H₂O and H₂O", "H₂O and ring N of C₃H₃NS"], "bonds_to_the_centre": [{"donor": "ring N of C₃H₃NS", "B3LYP-D4_lengths_Å": [2.1], "ωB97M-V_bond_orders": [0.21]}, {"donor": "H₂O", "B3LYP-D4_lengths_Å": [2.122, 2.123, 2.142, 2.144, 2.145], "ωB97M-V_bond_orders": [0.16, 0.16, 0.15, 0.15, 0.15]}], "ωB97M-V_charges_e": {"Co": 1.43, "C₃H₃NS": 0.12, "H₂O, on average": 0.09}, "ωB97M-V_spin_on_the_centre": 2.79, "most_positive_proton": {"on": "O", "ωB97M-V_charge_e": 0.435, "B3LYP-D4_bond_length_Å": 0.971}, "ωB97M-V_levels_eV": {"highest filled": -9.835, "lowest empty": 0.385}, "ωB97M-V_dipole_D": 14.01, "ωB97M-V_SMD_solvation_energy_kJ_per_mol": -847.4, "B3LYP-D4_zero_point_energy_kJ_per_mol": 471.2, "symmetry_number": 4, "searched": {"relaxations by the learned potential": 132, "constitutions ranked by DFT": 4, "forms that DFT began to relax": 6}, "B3LYP-D4_harmonic_wavenumbers_cm⁻¹": "36i 34 61 70 92 99 118 121 134 141 144 145 151 156 166 170 194 199 242 279 310 321 334 378 384 394 403 422 476 532 563 568 584 605 632 642 740 792 822 880 920 926 1076 1135 1257 1362 1440 1552 1579 1582 1588 1588 1592 3245 3247 3265 3749 3749 3750 3751 3753 3826 3826 3826 3827 3829", "B3LYP-D4_atoms_Å": "Co 0.000 0.000 0.000; C 0.675 3.306 -2.695; C 0.122 2.150 -2.222; N 0.609 1.744 -0.997; C 1.522 2.572 -0.535; S 1.837 3.894 -1.569; H 0.464 3.831 -3.626; H -0.641 1.556 -2.722; H 2.040 2.440 0.416; O -2.032 0.452 -0.517; O 0.130 -1.187 -1.754; O -0.632 -1.780 1.013; O -0.120 1.111 1.827; O 1.977 -0.558 0.534; H 2.443 0.064 1.116; H -0.528 -1.771 1.978; H -0.725 1.871 1.824; H -2.695 -0.162 -0.161; H -0.478 -0.940 -2.469; H 2.070 -1.428 0.954; H -1.553 -2.048 0.857; H -0.360 0.591 2.611; H -2.344 1.339 -0.274; H 0.012 -2.142 -1.627", "its_clusters_with_outer_waters": [{"hydrogen_bonds_given_to_the_outer_waters": 9, "hydrogen_bonds_taken_from_them": 2, "ωB97M-V_charge_on_them_e": 0.53, "B3LYP-D4_bonds_to_the_centre_Å": {"ring N of C₃H₃NS": [2.136], "H₂O": [2.103, 2.126, 2.152, 2.159, 2.162]}, "ωB97M-V_chemical_potential_less_that_with_no_outer_waters_kJ_per_mol": -21.3}], "the_first_cluster's_B3LYP-D4_atoms_Å": "Co 0.000 0.000 0.000; C -1.046 3.764 -1.899; C -0.888 2.416 -1.740; N -0.333 2.041 -0.536; C -0.063 3.081 0.220; S -0.473 4.580 -0.496; H -1.456 4.306 -2.750; H -1.162 1.653 -2.468; H 0.379 3.019 1.213; O -2.050 -0.255 -0.391; O 0.322 -0.687 -2.014; O 0.256 -2.061 0.600; O -0.221 0.512 2.086; O 2.095 0.337 0.126; H 2.314 0.853 0.937; H 0.162 -2.189 1.571; H -1.119 0.864 2.313; H -2.525 -1.076 -0.125; H -0.415 -1.245 -2.370; H 2.590 -0.514 0.207; H -0.296 -2.751 0.151; H -0.093 -0.288 2.651; H -2.661 0.491 -0.206; H 1.116 -1.239 -2.081; O -1.272 -3.857 -0.706; H -1.368 -3.458 -1.606; H -0.991 -4.775 -0.835; O -4.271 -1.885 -2.232; H -4.539 -0.956 -2.308; H -4.146 -2.033 -1.271; O -2.766 1.232 2.621; H -3.183 1.578 1.798; H -3.018 1.837 3.335; O 2.247 1.708 2.513; H 2.725 1.227 3.205; H 1.321 1.379 2.565; O -3.740 1.873 0.147; H -3.489 2.685 -0.321; H -4.690 1.764 -0.019; O 4.502 -3.765 -1.165; H 4.441 -3.496 -2.096; H 4.248 -4.702 -1.167; O 3.096 -1.889 3.242; H 3.190 -2.007 2.264; H 3.486 -1.022 3.430; O 3.009 -2.184 0.522; H 3.505 -2.772 -0.095; H 2.053 -2.396 0.432; O -1.664 -2.330 -2.928; H -1.605 -2.650 -3.841; H -2.619 -2.109 -2.773; O 0.394 -1.836 3.325; H 0.047 -2.289 4.108; H 1.386 -1.859 3.400; O -3.433 -2.503 0.386; H -3.308 -2.246 1.333; H -2.728 -3.151 0.172; O -2.964 -1.546 2.918; H -2.947 -0.565 2.834; H -2.044 -1.784 3.113"}], "run_times": ["a search by a learned potential (OrbMol-v2, with a cheap continuum), with single points by B3LYP-D4 in C-PCM water in PySCF, 4 runs (3 to 22 atoms): 18 to 286 s each on 8 vCPUs (AMD EPYC, Intel Xeon).", "relaxation of the likeliest forms by B3LYP-D4 in C-PCM water, in PySCF, 2 runs (22 atoms): 819 to 1,046 s each on 8 vCPUs (AMD EPYC, Intel Xeon).", "a search by a learned potential (OrbMol-v2, with a cheap continuum), with single points and forces by B3LYP-D4 in C-PCM water in PySCF, 2 runs (22 to 24 atoms): 264 to 602 s each on 8 vCPUs (AMD EPYC).", "relaxation of the likeliest forms by B3LYP-D4 in C-PCM water, in PySCF, 2 runs (3 to 8 atoms): 17 to 32 s each on 4 vCPUs (AMD EPYC).", "vibrations by B3LYP-D4 in C-PCM water, in PySCF, 2 runs (3 to 8 atoms): 5 to 63 s each on 4 vCPUs (AMD EPYC).", "def2-TZVPD single points in PySCF, in four functionals in SMD water, and in ωB97M-V also in C-PCM and a vacuum, 8 runs (3 to 24 atoms): 11 to 1,527 s each on 4 vCPUs (AMD EPYC).", "vibrations by B3LYP-D4 in C-PCM water, in PySCF, 3 runs (16 to 24 atoms): 251 to 1,192 s each on 16 vCPUs (AMD EPYC, Intel Xeon).", "a search of outer waters by a learned potential (OrbMol-v2, with a cheap continuum), 7 runs (44 to 60 atoms): 746 to 1,327 s each on 32 vCPUs (AMD EPYC).", "relaxation with outer waters by B3LYP-D4 in C-PCM water, in PySCF, 6 runs (44 to 55 atoms): 429 to 1,806 s each on 16 vCPUs (AMD EPYC, Intel Xeon).", "vibrations with outer waters by B3LYP-D4 in C-PCM water, in PySCF, 17 runs (44 to 60 atoms): 1,244 to 2,990 s each on 32 vCPUs (AMD EPYC, Intel Xeon).", "def2-TZVPD single points in PySCF, in three functionals in SMD water, 6 runs (44 to 55 atoms): 458 to 1,709 s each on 16 vCPUs (AMD EPYC, Intel Xeon).", "relaxation of the likeliest forms by B3LYP-D4 in C-PCM water, in PySCF (24 atoms): 1,675 s on 16 vCPUs (Intel Xeon).", "relaxation with outer waters by B3LYP-D4 in C-PCM water, in PySCF (60 atoms): 2,131 s on 32 vCPUs (Intel Xeon).", "def2-TZVPD single points in PySCF, in three functionals in SMD water (60 atoms): 1,256 s on 32 vCPUs (AMD EPYC)."]}